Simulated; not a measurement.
{"property": "XPS core-level shifts at a defect", "host": "monoclinic ZrO₂", "formula": "ZrO2", "space_group": "P2_1/c", "defect": "Si on a site of Zr next to Ti on a site of Zr", "symbol": "Si_Zr–Ti_Zr(0)", "charge": 0, "series": ["Core-level shifts of Si in monoclinic ZrO₂", "Core-level shifts of Ti in monoclinic ZrO₂", "Core-level shifts of the host's atoms around a guest on a site of Zr next to Ti on a site of Zr in monoclinic ZrO₂"], "method": "Every value is calculated by DFT, and not measured, in the plane-wave PAW program VASP 6.6.1. The cell has 144 sites, on a lattice from r²SCAN in our DFT code, with one mean-value k-point, a cutoff of 410 eV and the PAW files O, Si_GW, Ti_sv and Zr_sv. The start is the lowest state of this charge in an earlier search of many sites, shapes and spins, in r²SCAN and HSE06. Its relaxation is in the meta-GGA r²SCAN, as a closed shell. That state's bonds, charges and core levels are used to choose at most three atoms, within 5.5 Å of the defect. On that structure, r²SCAN, the screened hybrid HSE06 and the GGA PBEsol give each one's binding energy as the difference of two total energies (ΔSCF), without and with a whole core hole. Its electron leaves the cell, the valence electrons relax, and the atoms and the other core electrons are held. The hole has no spin, and there is no spin–orbit coupling. Such an energy holds a constant of the PAW file, so only its shift is given, from a reference in the same supercell. Our own code aligns each cell with the perfect one by its far atoms' core levels, and takes out the potential of a charged defect's images, as Kumagai and Oba's point charges (Phys. Rev. B 89, 195205) in the crystal's calculated static permittivity. Bader charges are from critic2, with the smooth valence density summed in the whole density's basins, so they can differ from all-electron ones. The warm-ups start from neutral atoms' density, which in a charged cell draws a harmless warning from VASP's mixer (BRMIX).", "definitions": "A positive shift is to a higher binding energy. It's that between two peaks of one sample, with one Fermi level, in the limit of few defects. A defect that moves the Fermi level also moves all the peaks together, which isn't counted. A charged defect's own potential is counted, with no screening by free carriers or by a nearby defect of the other sign. The initial-state part is from the Kohn–Sham core level in the ground state, and the screening part is the rest, which is negative where the electrons screen the hole better than at the reference. The final state is the one that an SCF with a closed shell reached, and there are no satellites, widths or intensities. Few atoms lie beside a dilute defect, so a shift doesn't show that its peak could be seen. A small v is a vacancy.", "lab_check": "This method missed its lab check, whose mark was a mean miss of 25%. On 36 shifts of a host's atom with one or two known bonds changed, r²SCAN's mean miss was 0.63 eV, or 56% of the measured shifts' mean size (59% in HSE06 and 52% in PBEsol). Of the 34 that were measured at 0.3 eV or more, it gave 33 the right sign and 1 almost no shift, but it gave the smaller shift of Si–H in silicon the wrong sign. All are lines of O, C, Si, Ge or As, so no metal's line was checked, and none was measured at a lone defect in a bulk crystal. They are of the same bond at a surface, at an interface or in a film, where its strain, screening and charge differ. Our shift was too large in 13 of the 14 where our defect was charged (mostly O–H), and too small in 15 of the 22 where it was neutral. On 6 shifts between two forms of a guest, mostly in heavily doped or implanted samples, r²SCAN's mean miss was 2.55 eV (89%), with every sign right. Most of that miss is from two shifts in SiO₂ between forms of opposite charge, which it made about 2.5 times too large.", "known_error": "In our tests in r²SCAN, a cell about twice as large moved 35 shifts at 16 charged defects by a mean 0.02 eV (1.5% of their mean size) and at most 0.08, and 12 shifts at 6 neutral ones by a mean 0.04 eV (6%) and at most 0.15, at a deep defect in silicon. A cutoff of 600 eV with harder PAW files for the light elements moved 20 shifts by a mean 0.01 eV (0.7%). Like atoms' core levels in the perfect cells differ by up to 0.04 eV, and mostly by under 0.01, so a shift of under 0.1 eV means little. Searching 61 defects again, with three times the random moves, found a lower state at 7 of their 183 stable charges (4%).", "notes": ["In our tests on a few gas molecules, the frozen core of this PAW file for Si made Si 2p shifts about 10% larger than all-electron ΔSCF's in PySCF with bonds to F or Cl, and about 20% with bonds to O."], "lines": [{"line": "Si 2p", "atom": "Si1", "which": "the defect's own Si", "neighbours_in_r²SCAN": "4 O at 1.64 to 1.71 Å and 1 Ti at 2.87 Å", "Bader_charge_in_r²SCAN_e": 3.15, "against": "the line of Si_Zr(0) in the same crystal", "shift_eV": {"r²SCAN": -0.09, "HSE06": -0.09, "PBEsol": -0.08}, "agreement_between_methods": "The three methods agree that it's within 0.1 eV of zero. They span 0.01 eV.", "parts_in_r²SCAN_eV": {"initial_state": -0.07, "screening": -0.02}, "alignment_and_images_included_in_r²SCAN_eV": -0.04, "reference_sites_in_r²SCAN": [{"neighbours": "4 O at 1.64 to 1.71 Å", "Bader_charge_e": 3.15}]}, {"line": "Ti 2p", "atom": "Ti2", "which": "the defect's own Ti", "neighbours_in_r²SCAN": "7 O at 1.87 to 2.38 Å and 1 Si at 2.87 Å", "Bader_charge_in_r²SCAN_e": 2.29, "against": "the line of Ti_Zr(0) in the same crystal", "shift_eV": {"r²SCAN": 0.03, "HSE06": 0.04, "PBEsol": 0.03}, "agreement_between_methods": "The three methods agree that it's within 0.1 eV of zero. They span 0.01 eV.", "parts_in_r²SCAN_eV": {"initial_state": 0.0, "screening": 0.03}, "alignment_and_images_included_in_r²SCAN_eV": -0.06, "reference_sites_in_r²SCAN": [{"neighbours": "7 O at 1.88 to 2.33 Å", "Bader_charge_e": 2.31}]}, {"line": "O 1s", "atom": "O4", "which": "the O whose bonds the defect changes most, or one of several such, which is on or near a site of its own, 1.7 Å from the nearest part of the defect", "neighbours_in_r²SCAN": "1 Si at 1.66 Å, 1 Zr at 2.20 Å and 1 Ti at 2.25 Å", "Bader_charge_in_r²SCAN_e": -1.46, "against": "the line of O on the same kind of site in the perfect crystal", "shift_eV": {"r²SCAN": 0.77, "HSE06": 0.79, "PBEsol": 0.7}, "shift_from_the_mean_line_of_all_its_sites_eV": {"r²SCAN": 0.55, "HSE06": 0.54, "PBEsol": 0.48}, "agreement_between_methods": "The three methods agree on the sign. They span 0.09 eV, or 12% of their mean size.", "parts_in_r²SCAN_eV": {"initial_state": 0.5, "screening": 0.27}, "alignment_and_images_included_in_r²SCAN_eV": -0.11, "reference_sites_in_r²SCAN": [{"share": 0.5, "neighbours": "4 Zr at 2.15 to 2.27 Å", "Bader_charge_e": -1.36, "shift_from_the_mean_eV": 0.22}, {"is_this_atom's": true, "share": 0.5, "neighbours": "3 Zr at 2.05 to 2.16 Å", "Bader_charge_e": -1.3, "shift_from_the_mean_eV": -0.22}]}], "structure_in_r²SCAN": {"shape": "One Si lies 0.81 Å from a 7-fold site of Zr, with 4 O at 1.64 to 1.71 Å and 1 Ti at 2.87 Å. One Ti lies on a 7-fold site of Zr, with 7 O at 1.87 to 2.38 Å and 1 Si at 2.87 Å. Those two atoms are 2.87 Å apart.", "largest_force_eV_per_Å": 0.03, "triplet_above_the_closed_shell_at_this_structure_and_k_point_eV": 3.74, "nearest_and_most_shifted_atoms": {"columns": "atom, x, y and z (Å from the defect's middle), Bader charge (e), and initial-state shift (eV; O 1s, Si 2p, Ti 2p and Zr 3d) from its own site in the perfect crystal, or for one of the defect's own atoms from its reference", "rows": ["Si1 0.994 -0.448 0.936 +3.15 -0.07", "Ti2 -0.994 0.448 -0.936 +2.29 +0.00", "O3 0.398 -1.504 2.037 -1.50 +0.50", "O4 0.025 0.893 1.020 -1.46 +0.50", "O5 0.475 -0.857 -0.588 -1.43 +0.61", "O6 2.580 -0.991 0.583 -1.51 +0.47", "O7 0.206 1.748 -1.526 -1.22 +0.48", "O8 -2.336 1.434 0.117 -1.31 +0.40", "O9 -1.609 -1.002 -2.190 -1.30 +0.14", "O10 -2.091 1.447 -2.455 -1.32 +0.14", "O11 -2.056 -1.195 0.416 -1.33 -0.07", "O12 2.725 1.632 0.099 -1.29 -0.40", "Zr13 1.928 -2.270 -1.280 +2.66 +0.17", "O14 2.781 -1.258 3.235 -1.29 -0.56", "O15 2.268 1.487 2.902 -1.30 -0.62", "Zr16 -0.529 2.553 -3.460 +2.66 +0.05"]}, "references": {"Si_Zr(0)": "One Si lies 0.75 Å from a 7-fold site of Zr, with 4 O at 1.64 to 1.71 Å.", "Ti_Zr(0)": "One Ti lies on a 7-fold site of Zr, with 7 O at 1.88 to 2.33 Å."}, "primitive_cell_Å": ["5.1534 0.0000 -0.0098", "0.0000 5.2249 0.0000", "-0.8617 0.0000 5.2606"], "supercell_matrix": [[-1, -2, -1], [1, -2, 1], [-2, 1, 1]], "nearest_image_Å": 12.5}, "run_times": ["r²SCAN relaxation in VASP, with core levels and a triplet's single point, 3 runs (144 atoms): 872 to 1,178 s each on 16 vCPUs (AMD EPYC, Intel Xeon).", "r²SCAN relaxation of the perfect cell in VASP, with core levels and Bader charges (144 atoms): 405 s on 16 vCPUs (AMD EPYC).", "r²SCAN single point in VASP, and its Bader charges in critic2, 4 runs (144 atoms): 231 to 312 s each on 16 vCPUs (AMD EPYC).", "r²SCAN single points without a core hole and with each, in VASP, from a semilocal warm-up, 4 runs (144 atoms): 296 to 1,356 s each on 16 vCPUs (AMD EPYC, Intel Xeon).", "HSE06 single point without a core hole, in VASP, from a semilocal warm-up, 4 runs (144 atoms): 667 to 1,390 s each on 16 vCPUs (AMD EPYC, Intel Xeon).", "HSE06 single point with a core hole, in VASP, from a semilocal warm-up, 7 runs (144 atoms): 1,108 to 9,709 s each on 16 vCPUs (AMD EPYC, Intel Xeon).", "PBEsol single points without a core hole and with each, in VASP, from a semilocal warm-up, 4 runs (144 atoms): 230 to 790 s each on 16 vCPUs (AMD EPYC, Intel Xeon).", "PBEsol single point without a core hole, in VASP, from a semilocal warm-up (144 atoms): 140 s on 16 vCPUs (AMD EPYC)."]}